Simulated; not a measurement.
{"formula": "Cs3PuNb2O8", "space_group": "P-3m1", "property": "effective masses", "method": {"name": "r²SCAN without spin–orbit coupling or phonons, as the bare bands' conductivity masses, averaged over each edge's carriers at 300 K", "program": "The DFT code and BoltzTraP2 26.3.1"}, "notes": ["A carrier's mass is the harmonic mean over directions.", "The distance to the next band is the least at one k-point, among the states within 0.1 eV of the edge.", "The masses are averaged over magnetic domains.", "The moments are held in their order, which a real crystal may have lost at 300 K. Another order, even of nearly the same energy, can halve or double a heavy mass.", "Values are capped at 50 mₑ. A heavier mass is only rough, and the interpolation's noise can make it far too light.", "In reality an actinide's 5f bands are much changed by spin–orbit coupling and by correlation, which are left out, so the figures for any edge that is made of them are only a rough guide.", "The remaining notes are on the crystal's structure and ground state.", "A partly filled 5f shell has several states in r²SCAN, and a calculation can end in one that is up to 0.1 eV per atom above the lowest, with another gap and another ranking of the magnetic orders.", "r²SCAN puts the filled 5f levels of plutonium too high and the empty ones too low, so the real gap may be much wider than r²SCAN's, as it was by 1.5 to 2 eV in our tests of three dioxides.", "With spin–orbit coupling a gap in r²SCAN is usually too narrow, so it needn't be nearer the real one than the gap without.", "r²SCAN can choose the wrong magnetic order, or give one to a crystal that really has none."], "caution": "Some of these results are doubtful; see the notes after them.", "values": {"electron_mass_mₑ": 9.8, "electron_masses_by_direction_mₑ": {"in the ab plane": 6.6, "along c": "over 50"}, "electron_density_of_states_mass_mₑ": 9.3, "effective_density_of_conduction_states_at_300_K_per_cm3": 7.2e+20, "distance_to_the_next_conduction_band_of_its_spin_eV": 0.0, "hole_mass_mₑ": "over 50", "hole_masses_by_direction_mₑ": {"in the ab plane": "over 50", "along c": "over 50"}, "hole_density_of_states_mass_mₑ": 23, "effective_density_of_valence_states_at_300_K_per_cm3": 2.8e+21, "distance_to_the_next_valence_band_of_its_spin_eV": 0.18}, "structure": {"cell": {"a": 6.397, "c": 8.366}, "sites": [["Cs", "1a", 0, 0, 0], ["Cs", "2d", "1/3", "2/3", 0.2925], ["Pu", "1b", 0, 0, 0.5], ["Nb", "2d", "1/3", "2/3", 0.7388], ["O", "2d", "1/3", "2/3", 0.9529], ["O", "6i", 0.1734, 0.8266, 0.6648]], "relaxed_in": "r²SCAN", "starting_structure": "a calculated one from the Alexandria database"}, "ground_state": {"method": "r²SCAN", "program": "dft", "energy_above_hull_meV_per_atom": 6, "magnetic_order": "antiferromagnetic", "kind_of_order_is_decided_in_this_method": false}, "notes_on_the_results": {"notes": ["Electrons: 6.57 mₑ in the ab plane and 570 along c, with a harmonic mean of 9.81. Their density-of-states mass, with all bands and valleys, is 9.33 mₑ. At the edge's own wavevector, the next band of its spin lies 0.05 eV higher. Among the states within 0.1 eV of the edge, that vertical distance falls to zero.", "Holes: 6400 mₑ in the ab plane and 460 along c, with a harmonic mean of 1200. Their density-of-states mass, with all bands and valleys, is 22.9 mₑ. At the edge's own wavevector, the next band of its spin lies 0.20 eV lower. Among the states within 0.1 eV of the edge, that vertical distance falls to about 0.18 eV.", "The gap of these bands, 1.18 eV, is well under HSE06's, 3.52, so their edges may be other states than the real ones, or have other shapes.", "The magnetic cell is twice as large as the crystal's primitive cell. That folds the bands, so the next band can be the same one, brought from another wavevector.", "The remaining notes are on the crystal's structure and ground state.", "The ground state's moments on plutonium are the spins alone, without the orbital moments that spin–orbit coupling brings. The real moments on plutonium, and their order, may be quite different, or they may vanish.", "The magnetic order is undecided, since the lowest states are too close to rank with confidence.", "The gap depends on the order: in r²SCAN and on the same k-points, another state, with a net moment of 5.0 μB per formula unit, has a gap that is 0.14 eV narrower.", "A distortion to a lower symmetry strains the crystal by up to 0.4% and shifts atoms by up to 0.04 Å, which is averaged out in the structure that is given."], "on_the_method": {"known_error": "We have no test on magnets or on bands as narrow as its electrons' and holes', whose masses depend strongly on the functional, and whose real carriers often hop as small polarons."}}, "run_times": {"this_property": ["r²SCAN single point with band energies, 5 runs (28 atoms, 72 k-points, spin-polarised): from 96 s (bands at 168 k-points) to 4.6 min (bands at 320 k-points) on 16 vCPUs, summing to 14 min.", "BoltzTraP2, band interpolation and Boltzmann transport (28 atoms, 12 bands, 166 irreducible k-points): 3 s on 4 vCPUs (AMD EPYC).", "Together these used 3.8 vCPU-hours."]}}